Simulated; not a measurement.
{"formula": "TiSe", "space_group": "Pnma", "property": "a calculation that gave no result", "of": {"calculation": "quasi-harmonic phonons", "settings": {"functional": "r2SCAN", "axes": true}}, "method": {"name": "quasi-harmonic phonons, for the crystal as relaxed in r²SCAN", "program": "dft"}, "notes": ["The remaining notes are on the crystal's structure and ground state.", "A real form can lie above another if it is made at high pressure or temperature. DFT can also misrank two forms, as r²SCAN puts rutile above anatase, and hcp Co above bcc."], "caution": "Some of these results are doubtful; see the notes after them.", "structure": {"cell": {"a": 6.464, "b": 3.492, "c": 6.232}, "sites": [["Ti", "4c", 0.0057, 0.25, 0.192], ["Se", "4c", 0.217, 0.25, 0.5832]], "relaxed_in": "r²SCAN", "starting_structure": "a measured one from the Crystallography Open Database"}, "ground_state": {"method": "r²SCAN", "program": "dft", "energy_above_hull_meV_per_atom": 13, "magnetic_order": "antiferromagnetic"}, "notes_on_the_results": {"notes": ["Those differ slightly, which adds to the error of any difference between the runs, and can by itself fail a check.", "The expansion isn't settled, since in at least one of its runs a moment ended 0.8 μB from its value in the relaxed crystal, because either the moments are delicate or that run settled in another magnetic state.", "The remaining notes are on the crystal's structure and ground state.", "The crystal lies 13 meV per atom above another structure of this formula, one built by analogy with a form of TiS, in space group P-6m2.", "DFT often gives a metal weak moments that the real one lacks, so this one's may not be real."]}, "run_times": {"this_calculation": ["The learned potential PET-OMat, relaxation, and quasi-harmonic phonons in supercells (8-atom unit cell): 84 s on 4 vCPUs (AMD EPYC).", "r²SCAN single point, 41 runs (spin-polarised): from 22 s (8 atoms, 648 k-points) to 11 min (32 atoms, 60 k-points) on 16 vCPUs (AMD EPYC), summing to 2.3 h.", "r²SCAN single point, with its SCF unconverged, 2 runs (32 atoms, 60 k-points, spin-polarised): 23 to 53 min each on 16 vCPUs (AMD EPYC).", "r²SCAN single point (32 atoms, 60 k-points, spin-polarised): 30 min on 32 vCPUs (AMD EPYC).", "Together these used 73 vCPU-hours."]}}